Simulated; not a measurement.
{"formula": "CaZn2In", "space_group": "Pmma", "property": "electric field gradients and quadrupole couplings", "method": {"name": "r²SCAN", "program": "dft", "known_error": "In our tests on 74 crystals, 83 quadrupole couplings of various elements lay typically 10% from the measured ones, and within 25% four times in five, though small ones can be far off."}, "notes": ["The gradients are for atoms at rest. Vzz is the tensor's principal value of largest size. A coupling is the size of eQVzz/h, for the isotope's tabulated quadrupole moment Q (Stone, IAEA, INDC(NDS)-0833, 2021). A site's number counts its element's sites in the structure's order.", "Spin–orbit coupling is left out, which can move the gradients at and beside In. In our tests it moved some heavy elements' by next to nothing, and Bi's in Bi₂Se₃ by over half."], "caution": "Some of these results are doubtful; see the notes after them.", "values": {"sites": {"Ca": {"Vzz_1e21_V_per_m2": 0.5, "asymmetry": 0.22, "isotope": "43Ca", "quadrupole_coupling_size_MHz": 0.495, "highest_NQR_line_MHz": 0.106}, "Zn1": {"Vzz_1e21_V_per_m2": 3.47, "asymmetry": 0.25, "isotope": "67Zn", "quadrupole_coupling_size_MHz": 10.2, "highest_NQR_line_MHz": 3.03}, "Zn2": {"Vzz_1e21_V_per_m2": -3.0, "asymmetry": 0.47, "isotope": "67Zn", "quadrupole_coupling_size_MHz": 8.85, "highest_NQR_line_MHz": 2.55}, "In": {"Vzz_1e21_V_per_m2": -4.39, "asymmetry": 0.06, "Vzz_axis": "along b", "isotope": "115In", "quadrupole_coupling_size_MHz": 82.0, "highest_NQR_line_MHz": 13.7}}}, "structure": {"cell": {"a": 5.214, "b": 4.267, "c": 7.499}, "sites": [["Ca", "2e", 0.25, 0, 0.3093], ["Zn", "2b", 0, 0.5, 0], ["Zn", "2e", 0.25, 0, 0.9052], ["In", "2f", 0.25, 0.5, 0.6456]], "relaxed_in": "r²SCAN", "starting_structure": "a calculated one, made by putting other elements into a structure from the Materials Project or the Crystallography Open Database and relaxing it with the learned potential PET-OMat"}, "ground_state": {"method": "r²SCAN", "program": "dft", "energy_above_hull_meV_per_atom": 33, "magnetic_order": "none"}, "notes_on_the_results": {"notes": ["By Löwdin's projections, In's p orbital along the axis of Vzz holds 0.98 electrons, and the two across it 0.88 each on average. These counts move charge from anions to cations, so they compare only between sites with like neighbours, and to about 0.03 electron. In our tests an imbalance of under 0.2 electron followed the gradient poorly.", "At Ca, Zn1 and Zn2, a coarser mesh of k-points may change the gradient by up to a quarter, or by 0.04 × 10²¹ V/m² where it is small."]}, "run_times": {"this_property": ["r²SCAN single point with electric field gradients, 2 runs (8 atoms): 12 s (1,080 k-points) and 21 s (2,464 k-points) on 16 vCPUs (AMD EPYC).", "r²SCAN single point (8 atoms, 540 k-points): 33 s on 4 vCPUs (AMD EPYC).", "Together these used 11 vCPU-minutes."]}}